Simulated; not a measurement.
{"formula": "Pt4CuAl3", "space_group": "I4/mmm", "property": "electric field gradients and quadrupole couplings", "method": {"name": "r²SCAN", "program": "dft", "known_error": "These runs use's own PAW data, which differ from the ground state's."}, "notes": ["The gradients are for atoms at rest. Vzz is the tensor's principal value of largest size. A coupling is the size of eQVzz/h, for the isotope's tabulated quadrupole moment Q (Stone, IAEA, INDC(NDS)-0833, 2021). A site's number counts its element's sites in the structure's order.", "Spin–orbit coupling is left out, which can move the gradients at and beside Pt. In our tests it moved some heavy elements' by next to nothing, and Bi's in Bi₂Se₃ by over half.", "We haven't compared a gradient at Pt with measurement, so the known error doesn't cover it."], "caution": "Some of these results are doubtful; see the notes after them.", "structure": {"cell": {"a": 3.985, "c": 14.152}, "sites": [["Pt", "8g", 0, 0.5, 0.1284], ["Cu", "2a", 0, 0, 0], ["Al", "2b", 0, 0, 0.5], ["Al", "4e", 0, 0, 0.2471]], "relaxed_in": "r²SCAN", "starting_structure": "a calculated one from the Alexandria database"}, "values": {"sites": {"Pt": {"Vzz_1e21_V_per_m2": 12.5, "asymmetry": 0.54, "Vzz_axis": "along c"}, "Cu": {"Vzz_1e21_V_per_m2": -2.57, "asymmetry": 0.0, "isotope": "63Cu", "quadrupole_coupling_size_MHz": 13.7, "highest_NQR_line_MHz": 6.83}, "Al1": {"Vzz_1e21_V_per_m2": -0.37, "asymmetry": 0.0, "isotope": "27Al", "quadrupole_coupling_size_MHz": 1.33, "highest_NQR_line_MHz": 0.398}, "Al2": {"Vzz_1e21_V_per_m2": -0.93, "asymmetry": 0.0, "isotope": "27Al", "quadrupole_coupling_size_MHz": 3.31, "highest_NQR_line_MHz": 0.993}}}, "ground_state": {"method": "r²SCAN", "program": "dft", "energy_above_hull_meV_per_atom": 31, "magnetic_order": "none"}, "notes_on_the_results": {"notes": ["By Löwdin's projections in the DFT code, Pt's d orbitals hold 9.06 electrons, and dxy + dx²−y² − (dxz + dyz)/2 − dz² is −0.06, with z along the axis of Vzz. These counts move charge from anions to cations, so they compare only between sites with like neighbours, and to about 0.03 electron. A positive imbalance makes Vzz more positive, but uneven p orbitals, which aren't counted, often outweigh it.", "The gradient at Pt is what is left of large parts that cancel.", "At Cu, Al1 and Al2, a coarser mesh of k-points may change the gradient by up to a quarter, or by 0.04 × 10²¹ V/m² where it is small."]}, "run_times": {"this_property": ["r²SCAN single point with electric field gradients (8 atoms, 3,888 k-points): 2.0 min on 4 vCPUs (Intel Xeon).", "r²SCAN single point with electric field gradients on a coarser k-mesh as a check (8 atoms, 1,728 k-points): 31 s on 4 vCPUs (Intel Xeon).", "r²SCAN single point (8 atoms, 800 k-points): 18 s on 4 vCPUs (AMD EPYC).", "Together these used 11 vCPU-minutes."]}}